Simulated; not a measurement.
{"formula": "Ba3Sr2CaTe6", "space_group": "C2/m", "property": "relaxed structure and formation energy", "method": {"name": "r²SCAN+rVV10", "program": "dft", "known_error": "On compounds with a large volume per atom in our tests, it missed measured formation enthalpies by 0.06 eV per atom and volumes by 1.7% on average. Its competing phases and elements may have used any of our builds. Put on one zero, their energies agreed within 0.13 meV per atom in nine of ten, but about one magnetic run in fifty ended in another state."}, "notes": ["A learned potential took the relaxation's first steps, and DFT finished it. No distortion of lower symmetry was looked for, except any that an order of spins or orbitals brings, so the crystal may be unstable against one.", "The values with spin–orbit coupling rest on a further run, with no atom moved. All the others leave it out.", "The hull is built from a list of measured and predicted phases of these elements, in the same method. Most of those were relaxed by a learned potential and then loosely by DFT, which in a few left the potential's cell as it was.", "A label such as Ba1 counts that element's sites, in the structure's order.", "The formation energy is relative to bcc Ba, fcc Sr (ferromagnetic in r²SCAN+rVV10, unlike the real metal; the moments lower that metal by about 8 meV per Sr atom), fcc Ca and trigonal Te.", "Our list of phases has no other structure of this formula, so none was compared.", "The gap in r²SCAN+rVV10 is typically 20 to 30% too narrow, by our tests.", "With spin–orbit coupling a gap in r²SCAN+rVV10 is usually too narrow, so it needn't be nearer the real one than the gap without."], "values": {"formation_energy_eV_per_atom": -2.041, "energy_above_hull_meV_per_atom": 17, "cohesive_energy_eV_per_atom": 4.36, "band_gap_eV": 1.89, "gap_is_direct": false, "least_direct_gap_eV": 2.05, "density_g_per_cm3": 4.92, "volume_Å3_per_atom": 39.14, "magnetic_order": "none", "formation_energy_with_spin_orbit_eV_per_atom": -2.034, "band_gap_with_spin_orbit_eV": 1.63, "least_direct_gap_with_spin_orbit_eV": 1.8, "dimensions_of_bonding": 3, "is_polar": false, "nearest_neighbours_Å": {"Ca–Te": 3.27, "Sr–Te": 3.33, "Ba–Te": 3.45}, "neighbours": {"Ba1": "6 Te (2 at 3.46 and 4 at 3.51 Å) [BaTe₆ octahedron, angles 86 to 94°]", "Ba2": "6 Te (2 at 3.45, 3 at 3.46 and 1 at 3.51 Å) [BaTe₆ octahedron, angles 86 to 94°]", "Sr": "6 Te (3 at 3.33, 2 at 3.34 and 1 at 3.35 Å) [SrTe₆ octahedron, angles 86 to 93°]", "Ca": "6 Te (2 at 3.27 and 4 at 3.28 Å) [CaTe₆ octahedron, angles 86 to 94°]", "Te1": "1 Ca at 3.27 Å, 2 Sr at 3.33 Å and 3 Ba (2 at 3.45 and 1 at 3.51 Å)", "Te2": "3 Sr (2 at 3.34 and 1 at 3.35 Å) and 3 Ba at 3.46 Å", "Te3": "2 Ca at 3.28 Å, 1 Sr at 3.33 Å and 3 Ba (1 at 3.46 and 2 at 3.51 Å)"}, "lowest_mixture_of_other_formulas": [{"formula": "BaTe", "space_group": "Fm-3m", "share_of_atoms": 0.5, "formation_energy_eV_per_atom": -2.114, "structure_is_from": "the Materials Project"}, {"formula": "SrTe", "space_group": "Fm-3m", "share_of_atoms": 0.333, "formation_energy_eV_per_atom": -2.04, "structure_is_from": "the Materials Project"}, {"formula": "CaTe", "space_group": "Fm-3m", "share_of_atoms": 0.167, "formation_energy_eV_per_atom": -1.927, "structure_is_from": "the Materials Project"}], "energy_above_that_mixture_meV_per_atom": 17}, "structure": {"cell": {"a": 20.933, "b": 4.799, "c": 9.611, "beta": 103.37}, "sites": [["Ba", "2a", 0, 0, 0], ["Ba", "4i", 0.3326, 0, 0.6656], ["Sr", "4i", 0.3344, 0, 0.1681], ["Ca", "2c", 0, 0, 0.5], ["Te", "4i", 0.1603, 0, 0.5886], ["Te", "4i", 0.1697, 0, 0.0762], ["Te", "4i", 0.4979, 0, 0.266]], "relaxed_in": "r²SCAN+rVV10", "before_relaxation": {"source": "a calculated one from the Alexandria database", "space_group": "C2/m", "cell": {"a": 21.127, "b": 4.846, "c": 9.698, "beta": 103.31}, "sites": [["Ba", "2a", 0, 0, 0], ["Ba", "4i", 0.3327, 0, 0.6661], ["Sr", "4i", 0.3345, 0, 0.1687], ["Ca", "2c", 0, 0, 0.5], ["Te", "4i", 0.1602, 0, 0.5884], ["Te", "4i", 0.1698, 0, 0.0754], ["Te", "4i", 0.4978, 0, 0.2664]]}}, "notes_on_the_results": {"notes": ["Through its 6 Te, Ba1 shares edges with 6 Ba, 4 Sr and 2 Ca, and corners with 2 Sr and 4 Ca. Through its 6 Te, Ba2 shares edges with 6 Ba, 4 Sr and 2 Ca, and corners with 5 Sr and 1 Ca. Through its 6 Te, Sr shares edges with 6 Ba, 4 Sr and 2 Ca, and corners with 6 Ba. Through its 6 Te, Ca shares edges with 6 Ba, 4 Sr and 2 Ca, and corners with 6 Ba.", "No moments survive from a start with parallel spins.", "The band gap is indirect, from Γ to the zone-boundary point k = (1, 0, 0). The least direct gap lies at a point near k = (0.44, 0, 0). Here k is in the reciprocal axes of the conventional cell."]}, "run_times": {"relaxation_and_ground_state": ["The learned potential PET-MAD, first guess at the structure, which DFT may not use (12 atoms): 13 s on 4 vCPUs (AMD EPYC).", "r²SCAN+rVV10 single point, 2 runs (12 atoms): 10 s (15 k-points) and 23 s (24 k-points, spin-polarised) on 4 vCPUs (AMD EPYC).", "r²SCAN+rVV10 relaxation, 2 runs (12 atoms): 14 s (96 k-points, 2 steps) and 16 s (24 k-points, 5 steps) on 16 vCPUs (AMD EPYC).", "r²SCAN+rVV10 single point with band energies, 2 runs (12 atoms, 24 k-points): 12 s (bands at 44 k-points) and 16 s (bands at 74 k-points) on 16 vCPUs (AMD EPYC).", "r²SCAN+rVV10 single point with band energies (12 atoms, 24 k-points, bands at 11 k-points): 22 s on 4 vCPUs (AMD EPYC).", "r²SCAN+rVV10+SOC single point with band energies, 2 runs (12 atoms, 15 k-points): 18 s (bands at 12 k-points) and 20 s (with a search for the band edges over many further k-points) on 16 vCPUs (AMD EPYC).", "Together these used 30 vCPU-minutes."]}}